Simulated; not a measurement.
{"formula": "Zr3Fe2In3", "space_group": "P-62m", "property": "magnetic ordering temperature, exchange couplings and magnons", "method": {"name": "r²SCAN linear response, with a classical Monte Carlo", "program": "The DFT code and UppASD 6.0.2"}, "notes": ["The spins are turned slightly, with all the electrons free to relax, and the energy is mapped on E = −Σ J e·e over pairs of unit vectors, so a positive J favours parallel spins.", "The Curie–Weiss temperature is much rougher than an ordering temperature, and can have the wrong sign where couplings compete.", "A coupling's neighbours are the number of such pairs that an atom of its first site has, on average.", "The remaining notes are on the crystal's structure and ground state.", "r²SCAN puts the magnetic metals Cr, Fe and Co too low in energy beside many of their compounds, so one that has been made can seem unstable, most of all where that element is among its competing phases.", "r²SCAN can give a metal moments that are too large, or that the real one lacks, and can choose the wrong order."], "values": {"curie_temperature_K": 573, "mean_field_temperature_K": 734, "curie_weiss_temperature_K": 734, "model_keeps_the_order": true, "magnon_bandwidth_meV": 435, "spin_wave_stiffness_meV_Å2": 1020, "exchange_stiffness_pJ_per_m": 6.5, "mean_spins_with_what_they_induce_μB": {"Fe": 1.23}, "chief_couplings": [{"pair": "Fe–Fe", "distance_Å": 3.38, "neighbours": 2, "J_meV": 17.7}, {"pair": "Fe–Fe", "distance_Å": 4.23, "neighbours": 3, "J_meV": 8.4}, {"pair": "Fe–Fe", "distance_Å": 5.41, "neighbours": 6, "J_meV": 17.5}, {"pair": "Fe–Fe", "distance_Å": 6.76, "neighbours": 2, "J_meV": 14.3}, {"pair": "Fe–Fe", "distance_Å": 7.32, "neighbours": 6, "J_meV": 1.1}, {"pair": "Fe–Fe", "distance_Å": 8.06, "neighbours": 12, "J_meV": -0.4}, {"pair": "Fe–Fe", "distance_Å": 10.13, "neighbours": 2, "J_meV": -1.2}]}, "structure": {"cell": {"a": 7.319, "c": 3.378}, "sites": [["Zr", "3f", 0.4232, 0, 0], ["Fe", "2d", "1/3", "2/3", 0.5], ["In", "3g", 0.7644, 0, 0.5]], "relaxed_in": "r²SCAN", "starting_structure": "a calculated one from the Alexandria database"}, "ground_state": {"method": "r²SCAN", "program": "dft", "energy_above_hull_meV_per_atom": 91, "magnetic_order": "ferromagnetic"}, "notes_on_the_results": {"notes": ["In this calculation it is a metal. The moment on Zr (0.56 μB) counts as induced, and not as a spin. Induced moments are by Hirshfeld's partitioning.", "All of one atom's couplings add up to: Fe +190 meV. The model fades them out between 12 and 24 Å, and each sum is of the faded ones, though the chief couplings are given whole.", "In the model this order is stable against every small turn, so no spiral, canting or other order lies lower.", "The magnons are from linear spin-wave theory without anisotropy. Their stiffness is the geometric mean of three principal values that run from 680 to 2300 meV Å². The higher magnons would be broadened by the electrons' spin flips.", "The response is on a k-mesh of 735 points, with a smearing of 0.1 eV.", "A metal's distant couplings converge slowly. In our test on 142 metals of up to 16 atoms, by the force theorem, a k-mesh 1.5 times as fine, with the couplings faded out by 36 Å, changed the mean-field temperature by a median 1%. It changed those stiffnesses and magnon speeds that we would give as values by a median 3%, and one in ten by over 14%, and it reversed the order's stability against small turns in 9 of the metals."]}, "run_times": {"this_property": ["r²SCAN single point (8 atoms, 128 k-points, spin-polarised, light settings): 16 s on 4 vCPUs (Intel Xeon).", "r²SCAN single point with exchange couplings (8 atoms, 735 k-points, spin-polarised): 4.1 min on 16 vCPUs (Intel Xeon).", "UppASD, classical Heisenberg Monte Carlo temperature scan with the model's ground state and spin waves (2 spins and 752 couplings per cell, supercells of some thousands of spins): 7.7 min on 2 vCPUs (AMD EPYC).", "Together these used 82 vCPU-minutes."]}}